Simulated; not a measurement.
{"formula": "Li4Ca2MgSi2N6", "space_group": "C2/m", "property": "point defect", "of": {"defect": "Li vacancy"}, "method": {"name": "r²SCAN supercell at one k-point, searched from several starting structures in PBEsol, corrected for its size, and set against HSE06's band edges", "program": "VASP 6.6.1, with our DFT code for the band edges and the permittivity, and pydefect 0.10.1 for the correction", "known_error": "This sort of defect wasn't checked systematically, but donors' levels deeper than 0.1 eV were 0.4 eV from measured ones on average, and anion vacancies' 0.6 eV, and localised holes were up to 0.8 eV too deep; formation energies were 0.5 eV off for Schottky and Frenkel pairs, nearly all in halides, and a like calculation of neutral oxygen vacancies was 0.8 eV off."}, "notes": ["Charges from +1 to −1 were calculated, in a supercell of 90 atoms whose images lie 9.8 Å apart. There, at one mean-value k-point, away from Γ, VASP relaxed seven defect structures with PBEsol, and then, with r²SCAN, the best at each charge that the defect held. A relaxation stops, often at its first step in the second functional, once it is predicted to gain under 4 meV more in the first or 8 meV in the second, and that gain is counted. One that runs out of steps may have up to 50 meV left. The size correction (after Kumagai and Oba) uses a static permittivity of 10 to 31 by axis.", "The remaining notes are on the crystal's structure and ground state.", "The gap in r²SCAN is typically 20 to 30% too narrow, by our tests."], "caution": "Some of these results are doubtful; see the notes after them.", "values": {"host_band_gap_eV": 4.59, "stable_charges": [0, -1], "further_charges_may_be_stable": true, "transition_levels": [{"charges": "0/-1", "above_valence_band_eV": 0.76, "below_conduction_band_eV": 3.83, "kind": "hole localised at the defect"}], "formation_energy_with_fermi_level_at_valence_band_top_eV": {"0": 2.02, "-1": 2.78}, "formation_energy_with_fermi_level_in_mid_gap_eV": 0.48, "growth_for_these_energies": {"favours_the_defect": "most", "chemical_potentials_from_elements_at_0_K_eV": {"Li": -0.6}, "in_equilibrium_with": ["N₂ gas at 1000 K and 1 bar", "solid CaMg₃SiN₄ from the Materials Project", "solid MgSiN₂ from the Materials Project", "solid LiCa₃Si₂N₅ from the Materials Project"]}, "opposite_growth": {"chemical_potentials_from_elements_at_0_K_eV": {"Li": 0.0}, "in_equilibrium_with": ["elemental Li"], "adds_to_formation_energy_eV": 0.6}, "unpaired_electrons": {"0": 1, "-1": 0}, "capture_of_a_carrier": {"charge_before": 0, "captures": "electron", "zero_phonon_line_eV": 3.83, "relaxation_energy_eV": 0.81, "mean_phonon_energy_meV": 72, "huang_rhys_factor": 11.4, "classical_barrier_to_nonradiative_capture_eV": 2.79, "emission_peak_if_radiative_eV": 3.01, "emission_width_at_300_K_eV": 0.61}}, "structure": {"cell": {"a": 5.876, "b": 9.774, "c": 5.597, "beta": 94.88}, "sites": [["Li", "8j", 0.1611, 0.1711, 0.6244], ["Ca", "4g", 0, 0.3221, 0], ["Mg", "2a", 0, 0, 0], ["Si", "4i", 0.3213, 0, 0.3674], ["N", "4i", 0.378, 0, 0.6873], ["N", "8j", 0.1776, 0.1442, 0.2521]], "relaxed_in": "r²SCAN", "starting_structure": "a calculated one from the Materials Project"}, "ground_state": {"method": "r²SCAN", "program": "our DFT code", "energy_above_hull_meV_per_atom": 0, "magnetic_order": "none"}, "notes_on_the_results": {"notes": ["Aligned by the mean electrostatic potential, HSE06's valence-band top lies 0.61 eV below r²SCAN's, and its conduction-band bottom 0.18 eV above r²SCAN's, whose gap is 3.80 eV with the supercell's settings. Unless it is said below, a deep level stays put while those edges move, so its depth changes by that edge's shift.", "At the level (0/−1) the hole is localised on a pair of N that were 2.79 Å apart. Its energy is taken from the orbital that it empties, in the distorted cell with that orbital filled, since r²SCAN would spread it out, and moves with the valence-band top from r²SCAN to HSE06. It isn't known whether the defect can turn positive, since no starting structure put a second hole into the first one's distortion.", "At a charge of −1, its 4 nearest N (at first 2.11 to 2.18 Å away) move about 0.1 Å outwards, its 2 nearest Li (at first 2.25 to 2.38 Å away) move about 0.4 Å inwards, and its nearest Si (at first 2.45 Å away) moves about 0.05 Å inwards. At a charge of 0 the defect has the localised hole. It is shared by two N, which close from 2.79 to 2.62 Å and hold 37% of its orbital each.", "At a charge of 0 the defect can capture an electron from the conduction-band bottom, which frees 3.83 eV. The atoms then move, by 2.2 amu^½ Å in mass-weighted distance, and give 0.81 eV to phonons, so the emission peaks at 3.01 eV. Of that relaxation, 0.28 eV is the correction for the cell's size, mostly for the ions' polarisation beyond it. The motion and its forces are only those within the cell. By the forces that set off that motion, the phonons' mean energy is 72 meV, and so the Huang–Rhys factor is 11. That makes the band 0.57 eV wide at half its height in the cold, and 0.61 eV at 300 K. The two states' parabolas cross 2.8 eV up, which is the classical barrier to capture without light. Any error in HSE06's gap passes into these energies. Stiff modes rule the phonons' mean energy, so the Huang–Rhys factor is a lower bound. In our tests in GaN, this method's emission peaks were 0.15 to 0.9 eV too low.", "By this method a hole also traps itself in the perfect crystal, by 0.39 eV, so no more than the rest of its depth binds it to the defect.", "N₂ is taken as no richer than at 1000 K and 1 bar, and all else is at 0 K. With the Fermi level less than 1.81 eV below the conduction-band bottom its energy is below zero, so it would form until it had pushed the Fermi level back.", "HSE06 often makes so wide a gap too narrow, by a few tenths of an eV or, in the widest, by over 2 eV, so levels may lie further from one edge or both than is given, and one just inside the true gap may be missed. The edges' error also passes into the formation energies of charged states, and of those with a shallow or localised carrier."]}, "run_times": {"this_property": ["Our DFT code, r²SCAN single point (15 atoms, 60 k-points): 8 s on 4 vCPUs (AMD EPYC).", "Our DFT code, HSE06 single point with band energies (15 atoms, 36 k-points, bands at 5 k-points): 34 s on 16 vCPUs (AMD EPYC).", "Our DFT code, r²SCAN single point with band energies (15 atoms, 126 k-points, bands at 4 k-points): 12 s on 4 vCPUs (AMD EPYC).", "Our DFT code, r²SCAN DFPT Γ-point phonons, permittivity and Born charges with their ground state (15 atoms, 60 k-points, further k-points of its own for the field's response): 26 s on 16 vCPUs (AMD EPYC).", "Our DFT code, r²SCAN DFPT Γ-point phonons with their ground state (15 atoms, 240 k-points): 39 s on 16 vCPUs (AMD EPYC).", "pydefect, finite-size charge corrections, 13 runs: 2 to 4 s each on 4 vCPUs (Intel Xeon), summing to 30 s.", "Its runs, timed or not, include those on the perfect crystal, and any on an element, but not those behind its hull of competing phases."]}}